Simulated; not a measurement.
{"formula": "TiVN", "space_group": "P2_1/c", "property": "orbital make-up of the electronic states", "method": {"name": "r²SCAN, with Löwdin's projections of the states", "program": "our DFT code", "known_error": "In our tests on 61 crystals, our DFT code and VASP agreed within 0.05 eV on a centre and 1 point on a share nine times in ten, but another choice of orbitals often changes a share by 10 to 60% of itself, and typically moves a centre by 0.1 eV, or by 0.3 for an early metal's d and 0.7 for a metal's p."}, "notes": ["Our DFT code projects the states on free atoms' orbitals, made orthogonal by Löwdin's method, and our own script averages over energy, so counts and shares are approximate.", "A shell's centre is the mean energy of the middle 80% of its filled states, over all its element's atoms, and its marks are the means around their 10% and 90% points. Its count includes its share of the bonds, so a formally empty shell has one too.", "What a shell has below the lowest energy that is counted, as in the 2s bands of N, O and F, is left out, so its count can be short.", "Energies are from the Fermi level, and states are counted down to −12 eV. A shell may have gaps between its marks, so its centre is a mean and needn't be a level. Weight in a distant band can pull a mark far out, and the centre too.", "Densities of states are of both spins, and are converged to about 5%, except beside narrow peaks and in dips. Those at the Fermi level are averaged over about 0.1 eV, so beside a steep edge they take in its tail.", "The rest of the states lies in shells that aren't named, such as most elements' outer s, or in no orbital, as between the atoms. Most metals' empty p shells aren't projected on, so their neighbours' counts and shares take in part of that weight."], "structure": {"cell": {"a": 5.005, "b": 4.603, "c": 5.818, "beta": 90.2}, "sites": [["Ti", "4e", 0.0829, 0.2475, 0.1266], ["V", "4e", 0.4203, 0.7402, 0.1145], ["N", "4e", 0.2616, 0.5039, 0.3744]], "relaxed_in": "r²SCAN", "starting_structure": "a calculated one from the Alexandria database"}, "values": {"filled_shells": {"Ti 3d": {"electrons_per_atom": 2.8, "centre_eV": -2.07, "lower_mark_eV": -6.0, "upper_mark_eV": -0.3}, "V 3d": {"electrons_per_atom": 3.7, "centre_eV": -2.05, "lower_mark_eV": -5.8, "upper_mark_eV": -0.4}, "N 2p": {"electrons_per_atom": 4.1, "centre_eV": -5.61, "lower_mark_eV": -6.8, "upper_mark_eV": -4.2}}, "states_at_the_fermi_level_per_eV_per_atom": 0.46, "mean_states_per_eV_per_atom_in_ranges_from_the_fermi_level": {"−1.5 to 0 eV": 0.79, "−0.3 to 0 eV": 0.6, "0 to 0.3 eV": 0.37, "0 to 1.5 eV": 0.66}, "shares_at_the_fermi_level_percent": {"V 3d": 48, "Ti 3d": 43, "N 2p": 4, "the rest": 6}, "states_at_the_fermi_level_per_eV_per_atom_of_its_element": {"Ti 3d": 0.59, "V 3d": 0.65, "N 2p": 0.048}}, "ground_state": {"method": "r²SCAN", "program": "our DFT code", "energy_above_hull_meV_per_atom": 97, "magnetic_order": "none"}, "notes_on_the_results": {"notes": ["Within 1.5 eV of the Fermi level the density of states, per eV and atom and averaged over about 0.1 eV, is highest (0.98) at +1.30 eV. Within 1.5 eV of the Fermi level it is lowest (0.35) at +0.15 eV.", "The remaining notes are on the crystal's structure and ground state.", "The crystal lies 97 meV per atom above another structure of this formula, one from our own calculations in space group P4/nmm."]}, "run_times": {"this_property": ["Our DFT code, r²SCAN single point with density of states (12 atoms, 336 k-points, 2,002-point k-mesh for the density of states): 17 s on 16 vCPUs (AMD EPYC)."]}}